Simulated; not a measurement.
{"formula": "Sr2YRh4Sn3", "space_group": "P-4m2", "property": "Bader charges", "method": {"name": "r²SCAN, with Bader's analysis of the density", "program": "our DFT code", "known_error": "In our tests on over 100 crystals, our DFT code's and VASP's mean charges of an element differed by 0.01 e in the median, and by about 0.3 e at most, in perchlorates, where our DFT code's match a calculation with all the electrons."}, "notes": ["Sites are numbered by element in the order of the structure's list, and are given only where an element's atoms differ by 0.05 e or more.", "A Bader charge is not an oxidation state: in a salt it's usually smaller, and in an alloy it also counts how the atoms share the space.", "Our own script averages the atoms' charges, and gives any maximum of the density on a bond between two like atoms of a non-metal or metalloid to those atoms.", "Electrons between the atoms, as in an electride, count as an atom's unless the density has a maximum there.", "The values leave out spin–orbit coupling."], "values": {"mean_charges_e": {"Sr": 1.4, "Y": 1.55, "Rh": -1.1, "Sn": 0.01}, "charges_of_unlike_sites_e": {"Rh1": -0.78, "Rh2": -0.8, "Rh3": -1.4, "Sn1": -0.23, "Sn2": 0.13}, "mean_basin_volumes_Å3": {"Sr": 19.3, "Y": 16.1, "Rh": 25.4, "Sn": 24.0}}, "structure": {"cell": {"a": 4.485, "c": 11.36}, "sites": [["Sr", "2g", 0, 0.5, 0.267], ["Y", "1a", 0, 0, 0], ["Rh", "1c", 0.5, 0.5, 0.5], ["Rh", "1d", 0, 0, 0.5], ["Rh", "2g", 0, 0.5, 0.8575], ["Sn", "1b", 0.5, 0.5, 0], ["Sn", "2g", 0, 0.5, 0.6214]], "relaxed_in": "r²SCAN", "starting_structure": "a calculated one from the Alexandria database"}, "ground_state": {"method": "r²SCAN", "program": "our DFT code", "energy_above_hull_meV_per_atom": 19, "magnetic_order": "none"}, "run_times": {"this_property": ["Our DFT code, r²SCAN single point with Bader charges (10 atoms, 384 k-points): 44 s on 4 vCPUs (AMD EPYC)."]}}